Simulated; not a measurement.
{"formula": "PbBi2F8", "space_group": "C2/m", "property": "refractive index and optical absorption", "method": {"name": "r²SCAN with spin–orbit coupling, by independent particles, with the shift that would give HSE06's gap without the coupling, and without excitons, local fields or phonons", "program": "dft", "known_error": "In our tests it missed 15 measured gaps of compounds of Tl, Pb or Bi by 0.4 eV on average, mostly too low, and eight refractive indices were 4% too high."}, "notes": ["Each transition is smeared by 0.1 eV, which limits how well an onset is placed.", "In our tests on five halides of Tl or Pb, HSE06's gap with the coupling was 0.4 to 1.0 eV narrower than the measured one.", "The remaining notes are on the crystal's structure and ground state.", "Without spin–orbit coupling, the gap in r²SCAN of a compound of Pb, Bi or Po can be far wider than the real one, as it is in PbTe and Bi₂Te₃.", "With spin–orbit coupling a gap in r²SCAN is usually too narrow, so it needn't be nearer the real one than the gap without."], "structure": {"cell": {"a": 7.137, "b": 10.592, "c": 4.339, "beta": 102.54}, "sites": [["Pb", "2a", 0, 0, 0], ["Bi", "4h", 0, 0.3208, 0.5], ["F", "4g", 0, 0.2424, 0], ["F", "4i", 0.3677, 0, 0.1921], ["F", "8j", 0.1862, 0.1357, 0.5754]], "relaxed_in": "r²SCAN", "starting_structure": "a calculated one from the Alexandria database"}, "values": {"refractive_index_at_long_wavelengths": 1.87, "electronic_permittivity": 3.51, "refractive_index_at_589_nm": 1.91, "refractive_index_at_589_nm_by_polarisation": {"at 26° from c": 1.89, "along b": 1.92, "at 14° from a": 1.93}, "birefringence_at_long_wavelengths": 0.033, "birefringence_at_589_nm": 0.034, "abbe_number": 31, "onset_of_direct_absorption_at_1_per_μm_eV": 5.04, "onset_above_band_gap_eV": 0.14, "onset_of_direct_absorption_at_10_per_μm_eV": 5.31, "direct_absorption_at_589_nm_per_μm": 0, "efficiency_of_an_ideal_solar_cell_0.5_μm_thick_by_direct_absorption_percent": 0.0}, "ground_state": {"method": "r²SCAN", "program": "dft", "energy_above_hull_meV_per_atom": 33, "magnetic_order": "none"}, "notes_on_the_results": {"notes": ["Every transition is moved up by 0.88 eV, which without the coupling would make the least direct gap 5.80 eV, as in HSE06. The coupling narrows r²SCAN's least direct gap by 0.80 eV, to 4.13 eV, which the shift makes 5.00 eV. It narrows r²SCAN's band gap by 0.84 eV, and the same change turns the 5.74 eV in HSE06 into 4.90 eV.", "Some polarisation reaches 1 per μm at 5.00 eV, and at 5.10 eV all of them do, a spread of 0.10 eV. The first polarisation lies at 20° from c and the last at 31° from a, 89° apart.", "Up to 12 eV, the mean ε₂, smoothed by 0.1 eV, has peaks of 3.7 at 5.9 eV, 5.2 at 8.1 eV and 4.4 at 10.0 eV.", "Without the coupling, by the same functional and shift, absorption would reach 1 per μm at 5.92 eV, which is 0.18 eV above its band gap of 5.74 eV; the spread between polarisations would be 0.17 eV; the index at 589 nm would be 1.86; the Abbe number would be 38.9; a film's efficiency would be 0.0%."]}, "run_times": {"this_property": ["r²SCAN single point, 2 runs (11 atoms): 7 s (72 k-points) and 19 s (288 k-points) on 4 vCPUs (Intel Xeon).", "HSE06 single point with band energies (11 atoms, 36 k-points, bands at 6 k-points): 15 s on 16 vCPUs (Intel Xeon).", "r²SCAN+SOC single point with band energies (11 atoms, 72 k-points, with a search for the band edges over many further k-points): 13 s on 16 vCPUs (Intel Xeon).", "r²SCAN+SOC single point with independent-particle optics (11 atoms, 135 k-points, 3,645-point k-mesh for the optics, 170 bands): 12 min on 16 vCPUs (Intel Xeon).", "r²SCAN single point with independent-particle optics (11 atoms, 135 k-points, 3,645-point k-mesh for the optics, 85 bands): 70 s on 16 vCPUs (Intel Xeon).", "r²SCAN single point with independent-particle optics (11 atoms, 120 k-points, 60-point k-mesh for the optics, 85 bands, k·p interpolation between the k-points): 37 s on 4 vCPUs (Intel Xeon).", "Together these used 3.6 vCPU-hours."]}}